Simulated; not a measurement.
{"title": "SiH₃CH₃(g) → SiH₃* + CH₃*, at two neighbouring rebonded atoms at a step's foot (bare Si and bare Si) on otherwise H-covered Si(001)-2×1 with rebonded SB steps", "sort": "dissociative adsorption", "process": "epitaxy on Si from the vapour, or its doping, pretreatment or contamination", "equation": "SiH₃CH₃(g) → SiH₃* + CH₃*", "surface": "H-covered Si(001)-2×1 with rebonded SB steps: a strip of the top layer, three dimers long, that repeats every eight surface spacings. The steps cross its dimer rows, and the lower terrace's first atoms are bonded to their edges. Each dangling bond bears H, except at the reacting site. The site is two neighbouring rebonded atoms at a step's foot (Si and Si), which are bare. What it costs to uncover a site isn't counted. In the equation, * marks a group on the surface.", "molecules": ["methylsilane"], "series": [{"series": "dissociative adsorption, as the face changes (reaction: SiH₃CH₃(g) → SiH₃* + CH₃*; crystal: Si; cover of the other sites: H)", "what_changes": "the face", "here": "(001)-2×1 with rebonded SB steps, at two neighbouring rebonded atoms at a step's foot (bare Si and bare Si)"}, {"series": "dissociative adsorption, as the reaction changes (crystal: Si; face: (001)-2×1 with rebonded SB steps; cover of the other sites: H; at two neighbouring rebonded atoms at a step's foot (bare Si and bare Si))", "what_changes": "the reaction", "here": "SiH₃CH₃(g) → SiH₃* + CH₃*"}, {"series": "dissociative adsorption, as the site changes (reaction: SiH₃CH₃(g) → SiH₃* + CH₃*; crystal: Si; face: (001)-2×1 with rebonded SB steps; cover of the other sites: H)", "what_changes": "the site", "here": "at two neighbouring rebonded atoms at a step's foot (bare Si and bare Si)"}], "method": {"slab": "The slab has 7 atomic layers, and was built at the bulk's r²SCAN+rVV10 lattice constants. Its lowest two layers are held, as is the underside's ending of H. The top's reconstruction and cover were chosen, and weren't tested against others. For this record DFT relaxed all but the 128 held atoms of the slab's 294 (Si₂₀₄H₉₀), in a periodic cell of 15.37 by 30.75 Å at 90° (4.73 nm²) that is 25 Å high.", "dft": "Plane-wave PAW DFT in our DFT code, with a cutoff of 510 eV (around which the plane waves fade out), the single k-point (0.25, 0.25), Gaussian smearing of 0.02 eV and a dipole correction. Each gas is one molecule in a box, at the same cutoff. Structures were converged on r²SCAN+rVV10's own forces, to 0.03 eV/Å unless a doubt says otherwise, by our optimiser, in which a learned potential only chooses the next point. Each energy is then a single point with a search for lower electronic states, magnetic ones included. The values in HSE06-D3(BJ), rev-vdW-DF2 and RPBE are such single points on r²SCAN+rVV10's structures, and not those methods' own minima or saddles. RPBE has no dispersion term, so can put a state that dispersion binds, as it does a large adsorbed molecule, far too high.", "search": "Paths were searched with the potential PET-MAD (PET-MAD-S 1.6, learned from r²SCAN without spin), with D3(BJ) added. From 2 choices of reacting atoms it relaxed 102 poses with the bonds half made, tried to climb from 10 of them to saddles, and drove the bonds from 10 other starts, and found 5 paths, repeats included. 3 of the lowest paths were then tried in DFT. The record gives one that runs downhill from the gas if there is one, and otherwise the lowest, preferring those without side reactions. Each saddle has a negative curvature in DFT, and was followed down on both sides. A lower path, or another reaction altogether, may exist. Any barrier between the gas and the path's start wasn't searched for in DFT.", "zero_point_terms": "They are harmonic, from the vibrations of 15 atoms at and around the reacting bonds, with all the others held. Each is for r²SCAN+rVV10's own states, and needn't suit a method whose value is between others."}, "known_errors": ["This sort of step missed our check against measurements. Against 3 measured activation energies of hydrides' and HCl's sticking on Si(001) and Ge(001), with zero-point terms added and the lowest of our mechanisms for each, r²SCAN+rVV10 was off by 0.33 eV on average (98% of their mean size), and too low in each. On the same structures the error was 0.26 eV (77%) in HSE06-D3(BJ), 0.21 eV (62%) in rev-vdW-DF2, 0.19 eV (57%) in RPBE. An apparent activation energy of sticking is only a rough measure of the saddle's energy from the gas.", "In 94 random steps of this kind, a second search with two to four times the tries found a path more than 0.1 eV lower, or one with no barrier, in 6, where barriers averaged 1.0 eV. Six slower ones hadn't ended, and neither search can find a mechanism that wasn't among its routes.", "On our structures, mostly of non-metals, VASP's single points repeated 133 of r²SCAN+rVV10's barriers to 0.008 eV on average (1% of their mean size), and 159 reaction energies to 0.012 eV (1%). A finer k-mesh moved such values by under 0.01 eV on average (under 1%), and by 0.17 eV at most.", "Energies are electronic ones, extrapolated to no smearing, with no zero-point, thermal or entropy terms and no spin–orbit coupling. They hold for this slab and coverage, and the slab's size wasn't varied for this case."], "reacting_bonds": {"site_and_mechanism": "SiH₃ goes to a surface Si atom and CH₃ to the other", "bonds_to_form": ["Si295–Si23", "C296–Si24"], "bonds_to_break": ["Si295–C296"]}, "outcome": "One saddle was found on the path.", "values": [{"quantity": "barrier", "definition": "The energy of the saddle less that of the path's start.", "eV": {"r²SCAN+rVV10": 1.01, "HSE06-D3(BJ)": 0.96, "rev-vdW-DF2": 0.88, "RPBE": 0.93}, "agreement": "The slab's 3 methods with dispersion span 0.13 eV, or 13% of r²SCAN+rVV10's value.", "zero_point_term_to_add_eV": {"r²SCAN+rVV10": -0.03}}, {"quantity": "saddle's energy from the gas", "definition": "The energy of the saddle less that of the reactants apart. It's negative where the saddle lies below the gas's level.", "eV": {"r²SCAN+rVV10": 0.7, "HSE06-D3(BJ)": 0.52, "rev-vdW-DF2": 0.56, "RPBE": 1.11}, "agreement": "The slab's 3 methods with dispersion agree on the sign, and span 0.18 eV, or 26% of r²SCAN+rVV10's value. RPBE, without dispersion, has the same sign as r²SCAN+rVV10.", "zero_point_term_to_add_eV": {"r²SCAN+rVV10": -0.02}}, {"quantity": "reverse barrier", "definition": "The energy of the saddle less that of the path's end.", "eV": {"r²SCAN+rVV10": 3.2, "HSE06-D3(BJ)": 3.18, "rev-vdW-DF2": 3.06, "RPBE": 3.1}, "agreement": "The slab's 3 methods with dispersion span 0.14 eV, or 4% of r²SCAN+rVV10's value.", "zero_point_term_to_add_eV": {"r²SCAN+rVV10": -0.05}}, {"quantity": "largest rise", "definition": "Each method's own largest rise from one state to a later one, between the reactants and the products, among the states that it calculated. In r²SCAN+rVV10 it's from the path's start to the saddle.", "eV": {"r²SCAN+rVV10": 1.01, "HSE06-D3(BJ)": 0.96, "rev-vdW-DF2": 0.88, "RPBE": 1.11}, "agreement": "The slab's 3 methods with dispersion span 0.13 eV, or 13% of r²SCAN+rVV10's value.", "zero_point_term_to_add_eV": {"r²SCAN+rVV10": -0.03}}, {"quantity": "adsorption energy", "definition": "The energy of the path's start less that of the reactants apart. It's negative where the gas binds, before it reacts. Only places near the reacting sites were searched.", "eV": {"r²SCAN+rVV10": -0.3, "HSE06-D3(BJ)": -0.44, "rev-vdW-DF2": -0.33, "RPBE": 0.18}, "agreement": "The slab's 3 methods with dispersion agree on the sign, and span 0.14 eV, or 47% of r²SCAN+rVV10's value. RPBE, without dispersion, has the opposite sign to r²SCAN+rVV10.", "zero_point_term_to_add_eV": {"r²SCAN+rVV10": 0.01}}, {"quantity": "reaction energy", "definition": "The energy of the path's end less that of the reactants apart. It's negative where the step releases energy. The product is the minimum in which this path ends, and may not be the lowest.", "eV": {"r²SCAN+rVV10": -2.5, "HSE06-D3(BJ)": -2.67, "rev-vdW-DF2": -2.51, "RPBE": -1.99}, "agreement": "The slab's 3 methods with dispersion agree on the sign, and span 0.17 eV, or 7% of r²SCAN+rVV10's value. RPBE, without dispersion, has the same sign as r²SCAN+rVV10.", "zero_point_term_to_add_eV": {"r²SCAN+rVV10": 0.03}}], "rate_constants": {"about": "log₁₀ of rates in s⁻¹ over one saddle at one site, by harmonic transition-state theory. Each takes its method's energies, and r²SCAN+rVV10's quantum vibrations of the atoms that the zero-point terms cover, with those under 50 cm⁻¹ raised to that. The spread is that of the methods with dispersion. It isn't the whole error, since tunnelling, other paths, anharmonic motion and the other atoms' entropy are left out. None is given where a barrier is too low for the theory, or from a molecule that the method binds by under 3kT. They haven't been checked against measurements, and aren't rates of growth or etching.", "tables": [{"of": "From the gas over the saddle. It's for a free site and an ideal gas at 1 Torr, and holds while adsorbed molecules mostly desorb again. None is given where they would mostly fill the site.", "rates": [{"celsius": 400, "log10_per_second": {"r²SCAN+rVV10": -4.0, "HSE06-D3(BJ)": -2.6, "rev-vdW-DF2": -2.9, "RPBE": -7.1}, "spread_in_decades": 1.4}, {"celsius": 600, "log10_per_second": {"r²SCAN+rVV10": -2.7, "HSE06-D3(BJ)": -1.6, "rev-vdW-DF2": -1.8, "RPBE": -5.0}, "spread_in_decades": 1.1}, {"celsius": 800, "log10_per_second": {"r²SCAN+rVV10": -1.8, "HSE06-D3(BJ)": -0.9, "rev-vdW-DF2": -1.1, "RPBE": -3.7}, "spread_in_decades": 0.9}, {"celsius": 1000, "log10_per_second": {"r²SCAN+rVV10": -1.2, "HSE06-D3(BJ)": -0.4, "rev-vdW-DF2": -0.6, "RPBE": -2.8}, "spread_in_decades": 0.8}]}, {"of": "From the path's start over the saddle. The molecule can desorb instead, so this doesn't rank gases by how readily they react.", "rates": [{"celsius": 400, "log10_per_second": {"r²SCAN+rVV10": 3.6, "HSE06-D3(BJ)": 4.0, "rev-vdW-DF2": 4.5, "RPBE": null}, "spread_in_decades": 0.9}, {"celsius": 600, "log10_per_second": {"r²SCAN+rVV10": 5.2, "HSE06-D3(BJ)": 5.5, "rev-vdW-DF2": 5.9, "RPBE": null}, "spread_in_decades": 0.7}, {"celsius": 800, "log10_per_second": {"r²SCAN+rVV10": 6.3, "HSE06-D3(BJ)": 6.5, "rev-vdW-DF2": 6.9, "RPBE": null}, "spread_in_decades": 0.6}, {"celsius": 1000, "log10_per_second": {"r²SCAN+rVV10": null, "HSE06-D3(BJ)": 7.2, "rev-vdW-DF2": null, "RPBE": null}}]}, {"of": "Backwards from the path's end over the saddle.", "rates": [{"celsius": 400, "log10_per_second": {"r²SCAN+rVV10": -11.5, "HSE06-D3(BJ)": -11.4, "rev-vdW-DF2": -10.5, "RPBE": -10.8}, "spread_in_decades": 1.0}, {"celsius": 600, "log10_per_second": {"r²SCAN+rVV10": -6.1, "HSE06-D3(BJ)": -6.0, "rev-vdW-DF2": -5.3, "RPBE": -5.5}, "spread_in_decades": 0.8}, {"celsius": 800, "log10_per_second": {"r²SCAN+rVV10": -2.7, "HSE06-D3(BJ)": -2.6, "rev-vdW-DF2": -2.0, "RPBE": -2.2}, "spread_in_decades": 0.7}, {"celsius": 1000, "log10_per_second": {"r²SCAN+rVV10": -0.4, "HSE06-D3(BJ)": -0.3, "rev-vdW-DF2": 0.2, "RPBE": 0.0}, "spread_in_decades": 0.6}]}]}, "states": {"about": "All of these are r²SCAN+rVV10's, unless a key names another method. An atom's number is its place in the cell, and a bonded neighbour is any atom within about 1.3 times the sum of the covalent radii, which at a saddle can be a mere contact. Energies count from the surface before the step, with any arriving gas far away. An imaginary wavenumber is from DFT's curvature along a direction that the optimiser's model gave, so its size is a lower limit. Stiff vibrations are the harmonic ones above 1300 cm⁻¹, of the atoms around the reacting bonds alone. Bader's charges are left out where their basins were doubtful, and on a slab with covalent bonds between like atoms, where their signs can mislead. Löwdin's are on another scale, and are too positive by the electrons that their orbitals miss, as their mean shows. Atoms' moments are Hirshfeld's. A slab's gap and edges are those of the whole thin slab at its k-points, surface states and underside included, so they aren't the material's own. Those points omit Γ, so they can overstate even the slab's gap, and serve only to compare states. Where a molecule has no bound empty level, its LUMO is a state of its box. The dipole is the whole cell's, and is positive where its positive end is on top.", "in_order": [{"state": "the surface before the step", "is": "a minimum", "bonded_neighbours_Å": {"Si23": "Si55 2.37, Si54 2.38, Si27 2.50", "Si24": "Si55 2.37, Si56 2.38, Si28 2.50"}, "loewdin_charges_e": {"Si23": 0.04, "Si24": 0.04, "mean of all atoms": 0.04}, "moments_muB": {"cell": 0.0, "Si24": -0.59, "Si23": 0.59}, "gap_eV": {"r²SCAN+rVV10": 1.2, "HSE06-D3(BJ)": 1.56}, "band_edges_from_the_vacuum_eV": {"r²SCAN+rVV10": {"highest_filled": -5.09, "lowest_empty": -3.89}, "HSE06-D3(BJ)": {"highest_filled": -5.27, "lowest_empty": -3.71}}, "dipole_e_Å": 0.45}, {"state": "the arriving gas", "is": "a molecule of SiCH₆", "lengths_Å": {"Si295–C296": 1.87}, "stiff_vibrations_per_cm": [1457, 1458, 2216, 2217, 2221, 3039, 3117, 3118], "bonded_neighbours_Å": {"Si295": "H302 1.48, H301 1.48, H300 1.48, C296 1.87", "C296": "H298 1.09, H299 1.09, H297 1.09, Si295 1.87"}, "loewdin_charges_e": {"Si295": 0.74, "C296": -0.77, "mean of all atoms": 0.04}, "homo_lumo_gap_eV": {"r²SCAN+rVV10": 8.06, "HSE06-D3(BJ)": 8.33}}, {"state": "the path's start", "is": "a minimum", "energy_eV": -0.3, "lengths_Å": {"Si295–Si23": 3.84, "C296–Si24": 3.9, "Si295–C296": 1.87}, "stiff_vibrations_per_cm": [1441, 1447, 2178, 2203, 2206, 3013, 3099, 3111], "bonded_neighbours_Å": {"Si23": "Si55 2.37, Si54 2.38, Si27 2.50", "Si24": "Si55 2.37, Si56 2.38, Si28 2.50", "Si295": "H301 1.49, H302 1.49, H300 1.49, C296 1.87", "C296": "H299 1.09, H298 1.09, H297 1.09, Si295 1.87"}, "loewdin_charges_e": {"Si23": 0.03, "Si24": 0.03, "Si295": 0.71, "C296": -0.76, "mean of all atoms": 0.04}, "moments_muB": {"cell": 0.0, "Si24": -0.56, "Si23": 0.54}, "gap_eV": {"r²SCAN+rVV10": 1.19, "HSE06-D3(BJ)": 1.55}, "dipole_e_Å": 0.54}, {"state": "the saddle", "is": "a saddle", "energy_eV": 0.7, "lengths_Å": {"Si295–Si23": 3.18, "C296–Si24": 1.99, "Si295–C296": 2.2}, "angles_deg": {"C296–Si295–Si23": 80, "Si295–C296–Si24": 139}, "imaginary_wavenumber_per_cm": 337, "stiff_vibrations_per_cm": [1417, 2150, 2257, 2288, 2301, 3074, 3179], "bonded_neighbours_Å": {"Si23": "Si55 2.41, Si54 2.44, Si27 2.56", "Si24": "C296 1.99, Si55 2.39, Si56 2.41, Si28 2.50", "Si295": "H302 1.47, H300 1.47, H301 1.49, H297 1.83, C296 2.20", "C296": "H298 1.09, H299 1.09, H297 1.15, Si24 1.99, Si295 2.20"}, "loewdin_charges_e": {"Si23": -0.24, "Si24": 0.32, "Si295": 0.77, "C296": -0.69, "mean of all atoms": 0.04}, "gap_eV": {"r²SCAN+rVV10": 1.13, "HSE06-D3(BJ)": 1.54}, "dipole_e_Å": 0.93, "other_bonds_since_the_reactants": "Si295–H297 formed"}, {"state": "the path's end", "is": "a minimum", "energy_eV": -2.5, "lengths_Å": {"Si295–Si23": 2.34, "C296–Si24": 1.88, "Si295–C296": 4.06}, "stiff_vibrations_per_cm": [1446, 1449, 2193, 2204, 2205, 3015, 3099, 3113], "bonded_neighbours_Å": {"Si23": "Si295 2.34, Si55 2.39, Si54 2.40, Si27 2.51", "Si24": "C296 1.88, Si55 2.39, Si56 2.40, Si28 2.52", "Si295": "H301 1.49, H302 1.49, H300 1.49, Si23 2.34", "C296": "H297 1.09, H298 1.09, H299 1.09, Si24 1.88"}, "loewdin_charges_e": {"Si23": 0.02, "Si24": 0.39, "Si295": 0.4, "C296": -0.72, "mean of all atoms": 0.04}, "gap_eV": {"r²SCAN+rVV10": 1.42, "HSE06-D3(BJ)": 1.85}, "dipole_e_Å": 0.55}]}, "structures": {"about": "Positions in Å of the reacting groups and the atoms that hold them, with the vacuum along +z. The slab is periodic in its plane, so two bonded atoms may be printed a cell apart. The minima and saddles are r²SCAN+rVV10's.", "the path's start": "Si23 7.70 10.66 13.69; Si24 11.52 10.65 13.69; Si27 7.75 13.15 13.56; Si28 11.47 13.15 13.56; Si54 5.76 9.87 12.55; Si55 9.61 9.83 12.54; Si56 13.46 9.87 12.55; Si295 8.98 8.02 16.17; C296 9.71 9.55 16.96; H297 9.49 10.44 16.37; H298 9.30 9.70 17.96; H299 10.79 9.46 17.05; H300 9.55 7.80 14.81; H301 9.29 6.82 16.99; H302 7.50 8.14 16.04", "the saddle": "Si23 7.79 10.55 13.97; Si24 11.43 10.65 13.61; Si27 7.77 13.08 13.58; Si28 11.45 13.15 13.55; Si54 5.86 9.88 12.63; Si55 9.51 9.88 12.42; Si56 13.46 9.86 12.59; Si295 9.18 9.25 16.51; C296 10.96 9.94 15.41; H297 9.88 10.26 15.16; H298 11.43 10.44 16.25; H299 11.18 8.87 15.33; H300 8.56 8.11 15.82; H301 10.10 8.71 17.55; H302 8.38 10.30 17.15", "the path's end": "Si23 7.71 10.63 13.75; Si24 11.52 10.61 13.77; Si27 7.75 13.14 13.56; Si28 11.47 13.12 13.58; Si54 5.77 9.88 12.55; Si55 9.62 9.85 12.54; Si56 13.45 9.88 12.55; Si295 7.53 9.86 15.95; C296 11.57 9.97 15.55; H297 10.72 10.33 16.13; H298 12.49 10.29 16.04; H299 11.54 8.87 15.55; H300 7.78 8.39 16.01; H301 8.49 10.54 16.86; H302 6.16 10.13 16.44"}, "run_times": ["relaxations with the learned potential PET-MAD and D3(BJ) (294 atoms): 71 s on 8 vCPUs (AMD EPYC).", "r²SCAN+rVV10 relaxation in our DFT code, with the learned potential PET-MAD choosing the steps, 8 runs (294 to 302 atoms): 147 to 1,726 s each on 16 vCPUs (AMD EPYC, Intel Xeon).", "a run of our DFT code that needed more memory, 14 runs (294 to 302 atoms): 165 to 7,702 s each on 16 vCPUs (AMD EPYC, Intel Xeon).", "r²SCAN+rVV10 single point in our DFT code, with a search for lower electronic states, 11 runs (294 to 302 atoms): 287 to 699 s each on 32 vCPUs (AMD EPYC, Intel Xeon).", "search for the step's paths with the learned potential PET-MAD and D3(BJ) (302 atoms): 6,566 s on 16 vCPUs (Intel Xeon).", "r²SCAN+rVV10 relaxation of a molecule in our DFT code, with the learned potential PET-MAD choosing the steps (8 atoms): 19 s on 8 vCPUs (AMD EPYC).", "r²SCAN+rVV10 single point of a molecule in our DFT code, with a search for lower electronic states (8 atoms): 18 s on 8 vCPUs (AMD EPYC).", "r²SCAN+rVV10 search for saddles and their ends in our DFT code, with the learned potential PET-MAD choosing the steps (302 atoms): 5,999 s on 32 vCPUs (AMD EPYC).", "rev-vdW-DF2 single point of a molecule in our DFT code, with a search for lower electronic states (8 atoms): 14 s on 8 vCPUs (AMD EPYC).", "RPBE single point of a molecule in our DFT code, with a search for lower electronic states (8 atoms): 9 s on 8 vCPUs (AMD EPYC).", "HSE06-D3(BJ) single point of a molecule in our DFT code, with a search for lower electronic states (8 atoms): 14 s on 8 vCPUs (AMD EPYC).", "rev-vdW-DF2 single point in our DFT code, with a search for lower electronic states (294 atoms): 193 s on 32 vCPUs (AMD EPYC).", "RPBE single point in our DFT code, with a search for lower electronic states (294 atoms): 296 s on 16 vCPUs (AMD EPYC).", "HSE06-D3(BJ) single point in our DFT code, with a search for lower electronic states (294 atoms): 47 s on one H200.", "rev-vdW-DF2 single points on 3 structures in our DFT code, with a search for lower electronic states (302 atoms): 538 s on 32 vCPUs (AMD EPYC).", "RPBE single points on 3 structures in our DFT code, with a search for lower electronic states (302 atoms): 974 s on 16 vCPUs (AMD EPYC).", "HSE06-D3(BJ) single points on 3 structures in our DFT code, with a search for lower electronic states (302 atoms): 143 s on one H200.", "r²SCAN+rVV10 force constants by finite differences in our DFT code, 4 runs (294 to 302 atoms): 4,246 to 15,539 s each on 16 vCPUs (AMD EPYC, Intel Xeon).", "r²SCAN+rVV10 force constants by finite differences in our DFT code (8 atoms): 98 s on 8 vCPUs (AMD EPYC)."]}